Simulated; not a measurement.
{"formula": "Rh2IrGa8", "space_group": "C2/m", "property": "relaxed structure and formation energy", "method": {"name": "r²SCAN", "program": "dft", "known_error": "On alloys and other crystals with few anions or none in our tests, it missed measured formation enthalpies by 0.05 eV per atom and volumes by 1.5% on average. Its competing phases and elements may have used any of our builds. Put on one zero, their energies agreed within 0.13 meV per atom in nine of ten, but about one magnetic run in fifty ended in another state."}, "notes": ["A learned potential took the relaxation's first steps, and DFT finished it. No distortion of lower symmetry was looked for, except any that an order of spins or orbitals brings, so the crystal may be unstable against one.", "The values with spin–orbit coupling rest on a further run, with no atom moved. All the others leave it out.", "The hull is built from a list of measured and predicted phases of these elements, in the same method. Most of those were relaxed by a learned potential and then loosely by DFT, which in a few left the potential's cell as it was.", "In our tests the cohesive energies of 22 transition metals missed by 0.4 eV per atom on average, and a compound carries its elements' errors in proportion.", "The states at the Fermi level are averaged over about 0.1 eV.", "A label such as Ga1 counts that element's sites, in the structure's order.", "The formation energy is relative to fcc Rh, fcc Ir and α-Ga.", "Our list of phases has no other structure of this formula, so none was compared."], "values": {"formation_energy_eV_per_atom": -0.404, "energy_above_hull_meV_per_atom": 65, "cohesive_energy_eV_per_atom": 4.11, "band_gap_eV": 0.0, "states_at_fermi_level_per_eV_per_atom": 0.3, "unenhanced_sommerfeld_coefficient_mJ_per_K2_per_mol_of_atoms": 0.7, "density_g_per_cm3": 9.17, "volume_Å3_per_atom": 15.73, "magnetic_order": "none", "formation_energy_with_spin_orbit_eV_per_atom": -0.399, "band_gap_with_spin_orbit_eV": 0.0, "states_at_fermi_level_with_spin_orbit_per_eV_per_atom": 0.31, "dimensions_of_bonding": 3, "is_polar": false, "nearest_neighbours_Å": {"Ir–Ga": 2.48, "Ga–Ga": 2.54, "Rh–Ga": 2.6}, "neighbours": {"Rh": "10 Ga at 2.60 to 2.83 Å", "Ir": "8 Ga (2 at 2.48, 4 at 2.54 and 2 at 2.56 Å) [cube]", "Ga1": "1 Ir at 2.48 Å, 9 Ga at 2.63 to 3.15 Å and 2 Rh at 2.66 Å", "Ga2": "1 Ir at 2.56 Å, 3 Rh (2 at 2.62 and 1 at 2.69 Å) and 6 Ga at 2.63 to 2.77 Å", "Ga3": "4 Rh (3 at 2.60 and 1 at 2.76 Å) and 7 Ga at 2.67 to 3.10 Å", "Ga4": "8 Ga at 2.54 to 3.15 Å, 2 Ir at 2.54 Å and 1 Rh at 2.83 Å"}, "shortest_distances_of_other_pairs_Å": {"Rh–Rh": 3.28, "Ir–Ir": 3.99}, "lowest_mixture_of_other_formulas": [{"formula": "RhGa2", "space_group": "Pnma", "share_of_atoms": 0.545, "formation_energy_eV_per_atom": -0.578, "structure_is_from": "OQMD"}, {"formula": "Ir2Ga9", "space_group": "Pc", "share_of_atoms": 0.389, "formation_energy_eV_per_atom": -0.312, "structure_is_from": "the Materials Project"}, {"formula": "Ir4Ga9", "space_group": "I4_1/acd", "share_of_atoms": 0.066, "formation_energy_eV_per_atom": -0.486, "structure_is_by_analogy": true}], "energy_above_that_mixture_meV_per_atom": 65}, "structure": {"cell": {"a": 16.954, "b": 3.995, "c": 5.278, "beta": 104.57}, "sites": [["Rh", "4i", 0.3068, 0, 0.3747], ["Ir", "2a", 0, 0, 0], ["Ga", "4i", 0.1087, 0, 0.7626], ["Ga", "4i", 0.1441, 0, 0.3044], ["Ga", "4i", 0.2784, 0, 0.8676], ["Ga", "4i", 0.4683, 0, 0.6938]], "relaxed_in": "r²SCAN", "before_relaxation": {"source": "a calculated one from the Alexandria database", "space_group": "C2/m", "cell": {"a": 17.096, "b": 4.045, "c": 5.351, "beta": 104.62}, "sites": [["Rh", "4i", 0.3058, 0, 0.3733], ["Ir", "2a", 0, 0, 0], ["Ga", "4i", 0.1086, 0, 0.7622], ["Ga", "4i", 0.1441, 0, 0.3053], ["Ga", "4i", 0.2797, 0, 0.8697], ["Ga", "4i", 0.4695, 0, 0.6969]]}}, "notes_on_the_results": {"notes": ["No lower state came from starting with parallel or opposed spins."]}, "run_times": {"relaxation_and_ground_state": ["The learned potential PET-MAD, first guess at the structure, which DFT may not use (11 atoms): 11 s on 4 vCPUs (AMD EPYC).", "r²SCAN single point, 4 runs (11 atoms): from 16 s (225 k-points, light settings) to 17 s (240 k-points, light settings) on 4 vCPUs (Intel Xeon), summing to 66 s.", "r²SCAN single point, 8 runs: from 11 s (11 atoms, 225 k-points, spin-polarised, light settings) to 38 s (22 atoms, 120 k-points, spin-polarised, light settings) on 16 vCPUs (Intel Xeon), summing to 3.0 min.", "r²SCAN relaxation (11 atoms, 240 k-points, 7 steps): 9 s on 16 vCPUs (AMD EPYC).", "r²SCAN single point with band energies (11 atoms, 280 k-points, bands at 348 k-points): 37 s on 16 vCPUs (Intel Xeon).", "r²SCAN single point with density of states (11 atoms, 120 k-points, 960-point k-mesh for the density of states): 18 s on 16 vCPUs (Intel Xeon).", "r²SCAN+SOC single point with density of states (11 atoms, 120 k-points, 960-point k-mesh for the density of states): 63 s on 16 vCPUs (Intel Xeon).", "Together these used 87 vCPU-minutes."]}}